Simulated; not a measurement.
{"guest": "P", "face": "Mo(111)", "about": "P on the face and between the atoms under it. That bears on whether it gathers at the face of a growing film of Mo, or is buried in it. The face was cut from the crystal with a = 3.15 Å.", "coverage": "1 P atom in the cell, or 1.9 on each nm²", "method": "Plane-wave PAW DFT in VASP 6.6.1, with its usual datasets at 450 eV. rev-vdW-DF2 made the structures, from the proposals of the learned potential PET-MAD. RPBE, BEEF-vdW and r²SCAN+rVV10 are single points on those, with all lengths scaled to each one's own lattice. The face is an ideal one, in a small cell with no other defect, and energies are electronic unless they say otherwise. The slab is Mo36, 9.7 Å thick with its lowest 9 atoms held, in a cell of 0.52 nm² by 23.5 Å. Its k-mesh is 3×3 for structures and 5×5 for energies, which are extrapolated from a Gaussian smearing of 0.2 eV, and have a dipole correction. The slab's runs have no spin, and each state was tested for a magnet from one start in rev-vdW-DF2. As the clean slab relaxed, an atom moved by 0.34 Å from the ideal cut. Against rev-vdW-DF2's, lengths are +0.9% in RPBE, +0.6% in BEEF-vdW, +0.0% in r²SCAN+rVV10. A depth is measured from the surface that a ball of radius 4 Å traces as it rolls over the film's nuclei. An atom is on the face where that is negative, shallow down to 2.15 Å, and deep from there to 4.3 Å.", "search": "PET-MAD relaxed 73 starts of the atom, on the face and under it, and found 4 minima that leave the other atoms on their sites. DFT relaxed the lowest few of each zone, and also started in up to three shallow holes where PET-MAD has no minimum. A zone's state is the lowest that ended there. Any structure in which whole planes of the film had slid was set aside, even if lower, since these values are for the unfaulted film. PET-MAD then tried 96 bands between near minima, and 48 pushes of the atom. A top is the highest saddle that DFT converged on the lowest route that was found between two states, and was followed down on both sides. A route may begin at any site on the face whose depth is less than −0.8 Å, since moves along the face are taken to be easier. A lower state or route may exist, and a hop this near the face needn't have the bulk's barrier. Last, as a test, each buried state with a film atom over 0.6 Å off its clean site was shaken at random, by about 0.08 Å an atom, and relaxed again. One such shake can miss an unstable state.", "known_errors": ["Our check against measurements, mostly quoted ones, had only lone atoms in pure metals, with no halogen and only two on a lattice site. It added the interstitials' zero-point energies. For the deepest H's energy against the enthalpy of solution in the bulk, in 14 cases (H), rev-vdW-DF2 was off by a mean 0.11 eV (24% of their mean size), and by 21% in the changes between them, which met our mark. The first figure is 42% in RPBE, 52% in BEEF-vdW and 23% in r²SCAN+rVV10. For the face's state against the deepest, beside the enthalpy of segregation, in 15 cases (C, S, Si and H), rev-vdW-DF2 was off by a mean 0.29 eV (23% of their mean size), and by 56% in the changes between them, which missed our mark. The first figure is 25% in RPBE, 25% in BEEF-vdW and 30% in r²SCAN+rVV10. Those on a lattice site were off by 0.70 eV (50%) and 0.75 eV (79%), against measurements that we had marked beforehand as weak.", "For the barriers against measured ones, most of which are of diffusion in the bulk and were set beside the inner hop's, in 15 cases (C, H, N and O), rev-vdW-DF2 was off by a mean 0.24 eV (18% of their mean size), and by 34% in the changes between them, which missed our mark. The first figure is 17% in RPBE, 19% in BEEF-vdW and 19% in r²SCAN+rVV10.", "In random samples, the differences between a case's states and tops moved by a mean 0.01 eV (1% of their mean size) and at most 0.10 eV, in 174 cases, with two more k-points each way in rev-vdW-DF2. Lone atoms' formation energies then moved by a mean 0.01 eV (1% of their mean size) and at most 0.14 eV, in 171 cases. The Bader charges' grid wasn't tested.", "Our DFT code, a second code with its own datasets, differed on the energies between states and tops by a mean 0.02 eV (1% of their mean size) and at most 0.14 eV, in 122 cases, and in r²SCAN+rVV10 by a mean 0.02 eV (1% of their mean size) and at most 0.15 eV, in 122 cases. It didn't repeat the formation energies.", "On lattice sites, a larger slab moved those differences in rev-vdW-DF2 by a mean 0.11 eV (13% of their mean size) and at most 0.53 eV, in 18 cases, and the formation energies by a mean 0.09 eV (5% of their mean size) and at most 0.59 eV, in 20 cases.", "Between the atoms, a larger slab moved those differences in rev-vdW-DF2 by a mean 0.08 eV (4% of their mean size) and at most 0.37 eV, in 9 cases, and the formation energies by a mean 0.05 eV (4% of their mean size) and at most 0.20 eV, in 9 cases.", "With three times the starts, on the same potential, 1 of 119 states and 1 of 15 tops were new or over 0.05 eV lower."], "states": {"on the face": {"formation_energy_eV": {"from": "PH3 less 3/2 H2, in the gas", "rev-vdW-DF2": -2.6, "RPBE": -2.13, "BEEF-vdW": -2.44, "r²SCAN+rVV10": -2.72, "range": "0.59 eV, 24% of their mean size", "signs": "agree"}, "in_rev-vdW-DF2": {"depth_Å": -1.66, "height_over_the_clean_face's_outermost_atoms_Å": 0.8, "nearest_neighbours_Å": {"Mo": [2.46, 2.65, 2.65, 2.65, 2.92, 2.93, 2.93]}, "bader_charge_e": -0.85, "largest_move_of_a_film_atom_Å": 0.2, "strain_energy_of_the_film_without_its_guests_on_the_structures_mesh_eV": 0.26, "wavenumbers_cm-1": "120 125 282", "it_and_its_neighbours_Å": "P 0.00 0.00 0.80; Mo 0.00 0.00 -1.66; Mo -2.54 0.00 0.05; Mo 1.28 -2.20 0.05; Mo 1.27 2.21 0.05; Mo -1.26 -2.19 -0.67; Mo -1.26 2.20 -0.67; Mo 2.54 0.00 -0.67"}}, "shallow": "No minimum was found that leaves the other atoms on their sites. DFT's starts there ended 4 with one of the film's atoms moved by over 1.5 Å. The lowest structure at that depth, with one of the film's atoms moved by over 1.5 Å, lies +1.69 eV from the state on the face, in rev-vdW-DF2 on the structures' mesh.", "deep": {"formation_energy_eV": {"from": "PH3 less 3/2 H2, in the gas", "rev-vdW-DF2": 3.06, "RPBE": 3.29, "BEEF-vdW": 3.04, "r²SCAN+rVV10": 3.26, "range": "0.25 eV, 8% of their mean size", "signs": "agree"}, "energy_over_that_on_the_face_eV": {"rev-vdW-DF2": 5.66, "RPBE": 5.42, "BEEF-vdW": 5.48, "r²SCAN+rVV10": 5.98, "range": "0.56 eV, 10% of their mean size", "signs": "agree"}, "in_rev-vdW-DF2": {"depth_Å": 3.89, "height_over_the_clean_face's_outermost_atoms_Å": -4.21, "nearest_neighbours_Å": {"Mo": [2.18, 2.19, 2.29, 2.33, 2.33, 2.43]}, "bader_charge_e": -0.89, "largest_move_of_a_film_atom_Å": 0.85, "strain_energy_of_the_film_without_its_guests_on_the_structures_mesh_eV": 3.92, "wavenumbers_cm-1": "371 384 574", "it_and_its_neighbours_Å": "P 0.00 0.00 -4.21; Mo 0.76 -1.32 -2.65; Mo -0.94 1.63 -5.34; Mo 0.56 -0.98 -6.20; Mo 1.94 1.28 -4.13; Mo -2.08 -1.04 -4.13; Mo -0.67 1.15 -2.18"}}}, "barriers": {"rates": "By transition-state theory for one atom, at kT/h over the highest in free energy of the top and the two states, with no tunnelling or count of equivalent paths. Only that atom vibrates, harmonically and as in rev-vdW-DF2, with modes under 50 cm⁻¹ raised to that. At a top it has the two modes across its own motion.", "°C": [200, 300, 400], "from the face to the deep state": {"route": "PET-MAD's route has 8 saddles, of which DFT tried the highest 1. DFT tried the tops of 2 routes.", "inward": {"barrier_eV": {"rev-vdW-DF2": 5.77, "RPBE": 5.57, "BEEF-vdW": 5.62, "r²SCAN+rVV10": 6.17, "range": "0.60 eV, 10% of their mean size"}, "rev-vdW-DF2_zero_point_change_to_the_top_eV": 0.02, "rev-vdW-DF2_prefactor_at_300_°C_per_s": "1.0e+12", "log10_rate_constant_per_s": {"rev-vdW-DF2": [-49.7, -38.9, -31.4], "RPBE": [-47.5, -37.2, -29.9], "BEEF-vdW": [-48.0, -37.6, -30.2], "r²SCAN+rVV10": [-53.9, -42.5, -34.4], "range": [6.4, 5.3, 4.5]}}, "outward": {"no_single_barrier_or_rate": "On PET-MAD the route passes a minimum 4.8 eV under this state, at a depth of -1.7 Å, from which it has to climb 2.8 eV. If it is that deep, it would hold the atom, and the top's height wouldn't give the time that this way takes.", "top_over_this_state_eV": {"rev-vdW-DF2": 0.11, "RPBE": 0.15, "BEEF-vdW": 0.14, "r²SCAN+rVV10": 0.19, "range": "0.08 eV, 54% of their mean size"}}, "top_in_rev-vdW-DF2": {"depth_Å": 3.75, "height_over_the_clean_face's_outermost_atoms_Å": -4.17, "nearest_neighbours_Å": {"Mo": [2.2, 2.25, 2.29, 2.32, 2.32, 2.48]}, "bader_charge_e": -0.88, "largest_move_of_a_film_atom_Å": 1.02, "strain_energy_of_the_film_without_its_guests_on_the_structures_mesh_eV": 4.38, "wavenumbers_cm-1": "398 442", "it_and_its_neighbours_Å": "P 0.00 0.00 -4.17; Mo 0.66 -1.16 -2.42; Mo -0.97 1.69 -5.28; Mo 0.49 -0.86 -6.23; Mo 1.85 1.39 -4.15; Mo -2.13 -0.91 -4.14; Mo -0.73 1.33 -2.20"}, "minima_on_its_two_sides_in_rev-vdW-DF2": {"outer": {"is": "with one of the film's atoms moved by over 1.5 Å", "depth_Å": 3.75, "eV_against_the_top_on_the_structures_mesh": -1.51}, "inner": {"is": "deep", "depth_Å": 3.89, "eV_against_the_top_on_the_structures_mesh": -0.11}}}}, "doubts": ["Some of these results are doubtful; see the notes after them."], "notes_on_the_results": {"doubts": ["The deep state may be a magnet, as its test with spin gave no usable energy.", "The deep state isn't the lowest that was found. A structure with one of the film's atoms moved by over 1.5 Å lies 1.40 eV lower, in rev-vdW-DF2 on the structures' mesh, and such structures weren't sought for themselves.", "The top before the deep state may be a magnet, as its test with spin gave no usable energy."]}, "run_times": ["rev-vdW-DF2 single points on a crystal at several volumes in VASP (1 atoms): 353 s on 16 vCPUs (AMD EPYC).", "RPBE single points on a crystal at several volumes in VASP (1 atoms): 25 s on 16 vCPUs (AMD EPYC).", "BEEF-vdW single points on a crystal at several volumes in VASP (1 atoms): 420 s on 16 vCPUs (AMD EPYC).", "r²SCAN+rVV10 single points on a crystal at several volumes in VASP (1 atoms): 94 s on 16 vCPUs (AMD EPYC).", "a search with the learned potential PET-MAD, 5 runs (36 to 37 atoms): 20 to 6,152 s each on 16 vCPUs (AMD EPYC).", "rev-vdW-DF2 relaxation of a slab in VASP, with the learned potential PET-MAD choosing the steps, 11 runs (36 to 37 atoms): 427 to 1,898 s each on 16 vCPUs (AMD EPYC, Intel Xeon).", "rev-vdW-DF2 single point on a slab in VASP, with Bader's charges by critic2, 4 runs (36 to 37 atoms): 460 to 1,014 s each on 16 vCPUs (AMD EPYC, Intel Xeon).", "RPBE, BEEF-vdW and r²SCAN+rVV10 single points on a slab in VASP, 4 runs (36 to 37 atoms): 1,402 to 3,037 s each on 16 vCPUs (AMD EPYC, Intel Xeon).", "rev-vdW-DF2 test for spin in VASP (36 atoms): 1,509 s on 16 vCPUs (AMD EPYC).", "rev-vdW-DF2 test for spin, force constants of a guest, and single point without it in VASP, 3 runs (37 atoms): 2,480 to 4,235 s each on 16 vCPUs (AMD EPYC).", "rev-vdW-DF2 search for a saddle in VASP, with the learned potential PET-MAD choosing the steps, 2 runs (37 atoms): 757 to 1,748 s each on 16 vCPUs (AMD EPYC, Intel Xeon).", "rev-vdW-DF2 relaxations from a saddle's two sides in VASP, with the learned potential PET-MAD choosing the steps (37 atoms): 2,562 s on 16 vCPUs (AMD EPYC).", "rev-vdW-DF2 relaxation of a molecule, and its single points in four functionals, in VASP, 2 runs (2 to 4 atoms): 132 to 197 s each on 16 vCPUs (AMD EPYC)."]}